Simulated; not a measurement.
{"formula": "SrRh3P2", "space_group": "C2/m", "property": "plasma frequency and Fermi velocity", "method": {"name": "r²SCAN", "program": "The DFT code and BoltzTraP2 26.3.1", "known_error": "In our tests on 28 metals, its plasma frequencies missed the measured ones by 13% in the median and were mostly too high, most of all in the magnets Fe and FeSn, at 1.7 and 2.6 times the measured."}, "notes": ["BoltzTraP2 interpolated the bands from 614 irreducible k-points. The sums over the Fermi surface are at 300 K, without spin–orbit coupling. The plasma frequency is Drude's, unscreened. All electrons are taken to have one mean free path λ, which isn't calculated. Correlations that make electrons heavier are left out."], "values": {"plasma_frequency_eV": 2.38, "rms_fermi_velocity_1e5_m_per_s": 2.92, "resistivity_times_mean_free_path_1e-16_ohm_m2": 27.5, "lowest_plasma_frequency_eV": 1.37, "highest_plasma_frequency_eV": 3.16, "resistivity_times_mean_free_path_along_best_axis_1e-16_ohm_m2": 15.2, "resistivity_times_mean_free_path_along_worst_axis_1e-16_ohm_m2": 72.5}, "structure": {"cell": {"a": 15.928, "b": 3.9, "c": 9.808, "beta": 107.46}, "sites": [["Sr", "2a", 0, 0, 0], ["Sr", "4i", 0.1565, 0, 0.6961], ["Rh", "2d", 0, 0.5, 0.5], ["Rh", "4i", 0.0422, 0, 0.3263], ["Rh", "4i", 0.2203, 0, 0.3995], ["Rh", "4i", 0.3205, 0, 0.0386], ["Rh", "4i", 0.3682, 0, 0.7875], ["P", "4i", 0.197, 0, 0.1299], ["P", "4i", 0.3616, 0, 0.5518], ["P", "4i", 0.4645, 0, 0.226]], "relaxed_in": "r²SCAN", "starting_structure": "a calculated one from the Alexandria database"}, "ground_state": {"method": "r²SCAN", "program": "dft", "energy_above_hull_meV_per_atom": 68, "magnetic_order": "none"}, "notes_on_the_results": {"notes": ["The plasma frequency is 3.16 eV along b, 2.26 along a and 1.37 normal to the ab plane, with a root mean square of 2.38. On their own k-mesh, these sums have 0.41 states per eV and atom at the Fermi level.", "The resistivity times λ is 15.2 × 10⁻¹⁶ Ω m² along b, 33.9 at 3° from a and 72.5 at 3° from the normal to the ab plane, with a harmonic mean of 27.5."]}, "run_times": {"this_property": ["r²SCAN single point with band energies, 5 runs (18 atoms, 180 k-points): from 12 s (bands at 82 k-points) to 47 s (bands at 320 k-points) on 16 vCPUs (AMD EPYC), summing to 2.5 min.", "BoltzTraP2, band interpolation and Boltzmann transport, 3 runs (18 atoms): from 3 s (6 bands, 82 irreducible k-points) to 3 s (7 bands, 614 irreducible k-points) on 4 vCPUs (Intel Xeon), summing to 9 s.", "Together these used 41 vCPU-minutes."]}}